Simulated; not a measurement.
{"formula": "K2AcPu3O12", "space_group": "C2/m", "property": "relaxed structure and formation energy", "method": {"name": "r²SCAN+U (U = 1 eV on Pu)", "program": "dft", "known_error": "On 18 oxides and halides of Np and Pu in our tests, each left out of the fit of its elements' energies, it missed measured formation enthalpies by 0.04 eV per atom on average, but, partly against estimated enthalpies, it put some halides 0.05 to 0.27 too low."}, "notes": ["A learned potential took the relaxation's first steps, and DFT finished it. No distortion of lower symmetry was looked for, except any that an order of spins or orbitals brings, so the crystal may be unstable against one.", "The values with spin–orbit coupling rest on a further run, with no atom moved and the spins started along c. All the others leave it out.", "The hull is built from a list of measured and predicted phases of these elements, in the same method. Most of those were relaxed by a learned potential and then loosely by DFT, which in a few left the potential's cell as it was.", "The energies of the metals with a U, and of O₂, F₂ and Cl₂, each have a shift that is fitted to measured formation enthalpies.", "The density takes Pu's mass number as 244.", "A label such as Pu1 counts that element's sites, in the structure's order.", "The formation energy is relative to bcc K, fcc Ac, Pu's fitted energy and O₂'s fitted energy.", "Our list of phases has no other structure of this formula, so none was compared.", "The moments on plutonium are the spins alone, without the orbital moment, which opposes the spin and is usually as large or larger. The real moments on plutonium, and their order, may be quite different, or they may vanish.", "Actinium and plutonium have no stable isotopes, so this crystal is radioactive.", "The formation energy isn't corrected for spin–orbit coupling.", "In our tests on NpO₂ and PuO₂, the gap in r²SCAN+U was 0.9 to 1.4 eV too narrow (against the measured gaps in McCleskey et al., J. Appl. Phys. 113, 013515, 2013).", "With spin–orbit coupling a gap in r²SCAN+U is usually too narrow, so it needn't be nearer the real one than the gap without.", "r²SCAN+U can choose the wrong magnetic order, or give one to a crystal that really has none.", "With a U, an order of the f orbitals can distort a crystal far more than it really does."], "caution": "Some of these results are doubtful; see the notes after them.", "values": {"formation_energy_eV_per_atom": -2.664, "energy_above_hull_meV_per_atom": 71, "band_gap_eV": 1.17, "gap_is_direct": false, "least_direct_gap_eV": 1.22, "density_g_per_cm3": 6.63, "volume_Å3_per_atom": 17.11, "magnetic_order": "ferrimagnetic", "kind_of_order_is_decided_in_this_method": false, "net_moment_μB_per_formula_unit": 3.0, "band_gap_with_spin_orbit_eV": 0.93, "dimensions_of_bonding": 3, "is_polar": false, "nearest_neighbours_Å": {"Pu–O": 1.82, "K–O": 2.66, "Ac–O": 2.69}, "neighbours": {"K": "6 O (3 at 2.66 to 2.69 and 3 at 3.15 to 3.26 Å) [2 more O at 3.76 Å]", "Ac": "12 O at 2.69 to 2.90 Å [distorted AcO₁₂ icosahedron]", "Pu1": "6 O (2 at 1.84 and 4 at 2.08 Å, the nearest two 180° apart) [PuO₆ octahedron, uneven bonds, angles 85 to 95°]", "Pu2": "6 O (2 at 1.82, 2 at 2.17 and 2 at 2.24 Å, the nearest two 180° apart) [PuO₆ octahedron, uneven bonds, angles 81 to 99°]", "O1 and O4": "1 Pu at 1.82 to 1.84 Å, 1 K at 2.66 to 2.69 Å and 1 Ac at 2.88 to 2.90 Å", "O2 and O3": "2 Pu at 2.08 to 2.24 Å (136 to 138° apart), 1 Ac at 2.69 to 2.74 Å and 1 K at 3.15 to 3.26 Å"}, "shortest_distances_of_other_pairs_Å": {"Ac–Pu": 3.56, "K–K": 3.67}, "lowest_mixture_of_other_formulas": [{"formula": "K2Pu2O7", "space_group": "P-1", "share_of_atoms": 0.611, "formation_energy_eV_per_atom": -2.598, "structure_is_by_analogy": true}, {"formula": "AcPuO4", "space_group": "C2/c", "share_of_atoms": 0.333, "formation_energy_eV_per_atom": -3.441, "structure_is_from": "our own calculations"}, {"formula": "O2", "share_of_atoms": 0.056}], "energy_above_that_mixture_meV_per_atom": 71}, "structure": {"cell": {"a": 12.001, "b": 8.027, "c": 7.117, "beta": 116.04}, "sites": [["K", "4i", 0.3843, 0, 0.6035], ["Ac", "2a", 0, 0, 0], ["Pu", "2c", 0, 0, 0.5], ["Pu", "4e", 0.25, 0.25, 0], ["O", "4i", 0.1384, 0, 0.4523], ["O", "4i", 0.2452, 0, 0.1115], ["O", "8j", 0.0676, 0.1774, 0.7379], ["O", "8j", 0.1503, 0.2966, 0.126]], "relaxed_in": "r²SCAN+U (U = 1 eV on Pu)", "before_relaxation": {"source": "a calculated one from the Alexandria database", "space_group": "R-3m", "cell": {"a": 8.131, "c": 16.546}, "sites": [["K", "6c", 0, 0, 0.3851], ["Ac", "3a", 0, 0, 0], ["Pu", "9d", 0.5, 0, 0.5], ["O", "18h", 0.1185, 0.8815, 0.1367], ["O", "18h", 0.1436, 0.8564, 0.7219]]}}, "notes_on_the_results": {"notes": ["The crystal's relaxation began in space group R-3m with 18 atoms in the primitive cell, and didn't keep that symmetry.", "Through its 12 O, Ac shares faces with 6 Pu. Through its 6 O, each Pu shares faces with 2 Ac, and corners with 4 Pu (Pu–O–Pu 136 to 138°). That count leaves out K.", "The magnetic order is undecided, since the lowest states are too close to rank with confidence.", "The gap depends on the order: in r²SCAN+U and on the same k-points, another state, with opposed spins and no net moment, has a gap that is 0.12 eV wider.", "Occupations of the f shells' natural orbitals, out of 1 for each spin, with U = 1 eV on Pu: Pu2, majority 0.99, 0.98, 0.63, 0.34, 0.30, 0.20, 0.13 and minority 0.52, 0.24, 0.22, 0.15, 0.11, 0.06, 0.00; Pu1, majority 0.99, 0.63, 0.44 × 2, 0.26, 0.23, 0.17 and minority 0.55, 0.30, 0.29, 0.23, 0.20, 0.18, 0.00. These 5f orbitals are found without spin–orbit coupling, which would mix them, so the real states are combinations of them.", "The electrons with a U may settle in several states, and this is the lowest that a search found in this cell. The orbitals with a U have less symmetry than the starting structure, and the atoms were free to follow.", "The band gap is indirect, from Γ to the zone-boundary point k = (1, 0, −0.5). Both edges of the gap belong to the majority spin. The least direct gap within one spin lies at Γ. Here k is in the reciprocal axes of the conventional cell."]}, "run_times": {"relaxation_and_ground_state": ["The learned potential PET-OMat, first guess at the structure, which DFT may not use (18 atoms): 9 s on 4 vCPUs (Intel Xeon).", "r²SCAN+U single point, 14 runs (18 atoms): from 40 s (24 k-points, spin-polarised, light settings) to 4.0 min (36 k-points, spin-polarised) on 4 vCPUs (Intel Xeon), summing to 28 min.", "r²SCAN+U single point, 18 runs (spin-polarised): from 32 s (18 atoms, 36 k-points) to 6.4 min (18 atoms, 50 k-points) on 16 vCPUs, summing to 44 min.", "r²SCAN+U search for the lowest filling of the orbitals, 3 runs (18 atoms, spin-polarised, light settings): from 84 s (8 k-points) to 10 min (2×2×2 k-mesh) on 4 vCPUs (Intel Xeon), summing to 21 min.", "r²SCAN+U single point, with its SCF unconverged, 3 runs (18 atoms, 50 k-points, spin-polarised): 6.3 to 7.8 min each on 4 vCPUs (Intel Xeon), summing to 21 min.", "r²SCAN+U relaxation, 7 runs (spin-polarised): from 96 s (18 atoms, 36 k-points, 6 steps) to 21 min (18 atoms, 60 k-points, 18 steps) on 16 vCPUs (Intel Xeon), summing to 44 min.", "r²SCAN+U single point with band energies, 3 runs (18 atoms, spin-polarised): from 24 s (24 k-points, bands at 12 k-points) to 1.7 min (144 k-points, bands at 88 k-points) on 16 vCPUs (Intel Xeon), summing to 3.1 min.", "r²SCAN+U+SOC single point with band energies, 2 runs (18 atoms, 24 k-points): 6.5 min (bands at 12 k-points) and 21 min (with a search for the band edges over many further k-points) on 16 vCPUs (Intel Xeon).", "Together these used 36 vCPU-hours."]}}